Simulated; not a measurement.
{"reaction": "[Au(C₃H₄N₂)(H₂O)₃]³⁺ ⇌ [Au(C₃H₄N₂)(OH)(H₂O)₂]²⁺ + H⁺", "what": "Loss of a proton from Au(III) with 1 × pyrazole, at a net charge of +3", "ligand": {"name": "pyrazole", "as_a_neutral_molecule": "C₃H₄N₂", "SMILES_without_its_movable_protons,_and_with_its_donors_numbered": "c1cc[n-:1][n:2]1"}, "about": "An equilibrium in water at 25 °C and infinite dilution, of the sort that decides what wet etches, cleans and polishes dissolve and keep in solution. A complex here has one central atom, and is given in its lowest form found, with whatever number of bound waters that has. Ions and ligands are crossed to fill series, so many of these species would really precipitate, polymerise or react further, or form too slowly to be seen, and none of that is considered.", "series": ["Loss of a proton from M(III) with 1 × pyrazole, at a net charge of +3", "Loss of a proton from Au(III) with 1 × L, at a net charge of +3", "Loss of a proton from Au(III) with n × pyrazole, at a net charge of +3", "Loss of a proton from Au(III) with 1 × pyrazole, at a net charge of q"], "method": {"solvent": "There are two models of the water, both inside a continuum. The fuller one gives each solute 12 explicit outer waters, beyond any that are bound to its centre. The other has no outer waters. The continuum has no hydrogen bonds, and hydrates small or highly charged ions too weakly, so without outer waters a reaction that neutralises charge is often too favourable by many powers of ten.", "structures": "The learned potential OrbMol-v2, with a cheap continuum and corrections from DFT, searched the number of bound waters, the donors, the protons' places, the shape and the conformation. The lowest forms were then relaxed in B3LYP-D4 by PySCF, in C-PCM water with SMD's radii, with def2-SVP on H to F, def2-TZVP on heavier atoms (less the main groups' f functions), and diffuse functions on N, chalcogens and halogens. They were ranked by their free energy in ωB97M-V, the main method, less 8 kJ/mol for each bound water, which is our estimate of its gain from outer waters. The lowest was given outer waters, as were any close second and any likely form with one or two more bound waters, which may last only among outer ones. The lowest of those was then taken, by that method and the potential's vibrations, or by DFT's own where those were in doubt. It's used in every method. The model with no outer waters uses the form from which that cluster was begun, which needn't be its own lowest. Except under its clusters, a species is described below as it is with no outer waters.", "outer_waters": "The learned potential searched about 250 arrangements of the outer waters on that form, and B3LYP-D4 relaxed the whole of the likeliest cluster in which the solute keeps its protons and ligands. Its vibrations are from one-sided differences of DFT's forces, less the potential's estimate of their anharmonic error. A solute X has the chemical potential of X(H₂O)₁₂, less that of (H₂O)₁₂ at a twelfth of the liquid's concentration. One minimum so stands for the liquid's many arrangements. Bound waters may come off as it relaxes, which leaves more than 12 outer ones, and those further ones are subtracted at water's own chemical potential. The solute's conformation isn't searched again among the waters, so it may keep an inner hydrogen bond that they would really open. A free ligand, or an ion with only water's ligands, usually has the mean of two or three independent searches. Any CCSD(T) value with outer waters is ωB97M-V's, plus what CCSD(T) changes in the reaction without them, in which each proton is for this counted as H₃O⁺ less H₂O. There is none if a species has another form among the waters.", "free_energies": "All methods share the terms for nuclear motion: a rigid rotor with B3LYP-D4's unscaled harmonic vibrations, from differences of its forces, with Grimme's free-rotor entropy for modes under about 100 cm⁻¹. Small imaginary wavenumbers, which waters' nearly free turns often give, count as real. The terms include the spin's multiplicity and the symmetry number, which for a complex and its clusters is that of its donors on the nearest ideal polyhedron, halved if it's chiral and its ligand isn't. A linear complex has the whole molecule's, if that is larger. Other forms, conformers and orbital degeneracy aren't counted. Solutes are at 1 mol/L, and water is the pure liquid.", "energies": "Final energies are single points by PySCF, in the def2-TZVPD basis with density fitting, in SMD's continuum of water at 25 °C, with SMD18's radii for Br and I and at least 2 Å for each metal. Elements past Kr have def2's scalar-relativistic core potentials, and there is no other relativity, no spin–orbit coupling and no counterpoise correction. The second continuum is C-PCM, with 1.2 times the van der Waals radii (1.32 Å for H, and at least 2.4 Å for metals) and no surface tensions. The values in a vacuum are on the same structures. There most ions with two or more negative charges don't bind their last electrons, which only the basis holds in. CCSD(T) is a composite estimate of its basis limit in a vacuum, with ωB97M-V's solvation energy added: Hartree–Fock in quadruple zeta, MP2's correlation extrapolated from triple and quadruple zeta (both by PySCF), and Psi4's DLPNO-CCSD(T) less its local MP2 in triple zeta, with its normal cut-offs, but for a tight one on pairs and looser ones on triples. The bases are jun-cc-pV(n+d)Z for H, B to F and Al to Cl, cc-pwCVnZ for the d block, and aug-cc-pwCVnZ less its highest diffuse shell for the heavier p block, with core potentials from Cu on. The d block's outer cores and the heavier p block's d shells are correlated, and other cores are frozen. On 14 small reactions of ours, the local approximation was 0.014 eV (0.6% of their mean size) from canonical CCSD(T) on average, and at most 0.04 eV (3%), and bound every complex a little too weakly.", "water": "With outer waters, a water molecule's chemical potential is the step from (H₂O)₁₂ to (H₂O)₁₃, by the means of about 16 searches of each. Without them, it's that of one molecule in the continuum, at 55.34 mol/L.", "protons": "With outer waters, the proton's chemical potential is calculated, as the step from (H₂O)₁₂ to H⁺(H₂O)₁₂. Without them it isn't calculated: its hydration free energy is −1112.5 kJ/mol, which Tissandier and colleagues derived from measurements (as given by Kelly, Cramer and Truhlar, J. Phys. Chem. B 111, 408).", "properties": "Charges, spins and Wiberg's bond orders are of ωB97M-V's orbitals in SMD, in intrinsic atomic orbitals that are built on the free atoms' Hartree–Fock orbitals. The frontier levels are that calculation's too, where the lowest empty one is often a diffuse state, and the dipole is about the centre of mass.", "tests": "Of 464 species that were searched again with twice the starts, 13 came out over 14 kJ/mol lower with outer waters, which is 2.5 powers of ten in a constant, and 13 as much higher. The largest fall was 25 kJ/mol. Of 925 searches of outer waters on ions that had several, 1 ended over 25 kJ/mol above their middle one, or the lower of two. Such a stray is left out, but wouldn't be noticed in a complex with a ligand, which nearly always has only one. In 189 reactions with no outer waters, ωB97M-V/def2-QZVPPD was 2.9 kJ/mol from the main method on average (4.2% of their free energies' mean size). In 189 reactions with no outer waters, ωB97M-V by Psi4 was 0.9 kJ/mol from the main method on average (1.3% of their free energies' mean size).", "runs": "The runs below include those on rival forms, whose warnings needn't apply to the forms that are used."}, "results": [{"model": "with 12 outer waters", "equation": "[Au(C₃H₄N₂)(H₂O)₃]³⁺ ⇌ [Au(C₃H₄N₂)(OH)(H₂O)₂]²⁺ + H⁺", "known_error": "Against 183 pKa values of complexes and oxoacids that were measured, or follow from measured constants, ωB97M-V's values with 12 outer waters were 1.6 powers of ten off on average (26% of their mean size), with a mean error of −0.3. The other methods' average misses were: PBE0-D3(BJ) 2.2, r²SCAN-D4 2.6, CCSD(T) 2.1 (on 81). Between like-charged cases that differ only in the ion or the ligand, the 1548 changes were off by 55% of their measured mean size, and 90% of the 1221 of a power of ten or more had the right sign. Within one oxidation state, the 563 changes were off by 80% of their measured mean size, and 85% of the 362 of a power of ten or more had the right sign. The check of ωB97M-V, whose marks were 2 powers of ten, 50% and 85%, was missed. For the 15 with this case's charges, the mean error was −0.6, with a standard deviation of 1.4. Too few have this ion or this ligand to give an error for those.", "scatter": "Independent searches of one solute's outer waters scatter by about 6 kJ/mol, which here is a standard deviation of about 1.4 in the value.", "pKa": {"ωB97M-V": -3.3, "PBE0-D3(BJ)": -3.4, "r²SCAN-D4": -3.7, "CCSD(T)": -5.2}, "agreement": "The 4 methods agree in sign, and span 1.9, or 58% of ωB97M-V's value. They share the structures and the model of the water, whose errors aren't in that spread."}, {"model": "with no outer waters", "equation": "[Au(C₃H₄N₂)(H₂O)₃]³⁺ ⇌ [Au(C₃H₄N₂)(OH)(H₂O)₂]²⁺ + H⁺", "known_error": "Against 184 pKa values of complexes and oxoacids that were measured, or follow from measured constants, ωB97M-V's values with no outer waters were 3.7 powers of ten off on average (61% of their mean size), with a mean error of −1.6. The other methods' average misses were: PBE0-D3(BJ) 3.7, r²SCAN-D4 3.6, LC-ωPBE-D3(BJ) 3.8, CCSD(T) 4.3 (on 98). Between like-charged cases that differ only in the ion or the ligand, the 1583 changes were off by 91% of their measured mean size, and 87% of the 1256 of a power of ten or more had the right sign. Within one oxidation state, the 564 changes were off by 118% of their measured mean size, and 85% of the 363 of a power of ten or more had the right sign. The check of ωB97M-V, whose marks were 2 powers of ten, 50% and 85%, was missed. For the 15 with this case's charges, the mean error was −6.8, with a standard deviation of 3.8. Too few have this ion or this ligand to give an error for those.", "pKa": {"ωB97M-V": -17.8, "PBE0-D3(BJ)": -15.9, "r²SCAN-D4": -17.2, "LC-ωPBE-D3(BJ)": -14.6, "CCSD(T)": -18.1}, "agreement": "The 5 methods agree in sign, and span 3.5, or 20% of ωB97M-V's value. They share the structures and the model of the water, whose errors aren't in that spread.", "in_another_continuum": {"ωB97M-V in C-PCM": -28.1}}], "free_energy's_parts_kJ_per_mol": {"ωB97M-V energy in a vacuum": 32.3, "ωB97M-V SMD solvation": 1029.6, "the protons' cited hydration": -1112.5, "B3LYP-D4 nuclear motion, with spin and symmetry": -51.1, "total with no outer waters": -101.7, "ωB97M-V change to the model with outer waters": 83.2, "total with 12 outer waters": -18.6}, "species": [{"species": "[Au(C₃H₄N₂)(H₂O)₃]³⁺", "spin": "singlet", "spins_tried": ["singlet"], "coordination_number": 4, "shape": "square planar", "opposite_each_other": ["H₂O and H₂O", "H₂O and ring N of C₃H₄N₂"], "bonds_to_the_centre": [{"donor": "ring N of C₃H₄N₂", "B3LYP-D4_lengths_Å": [1.98], "ωB97M-V_bond_orders": [0.53]}, {"donor": "H₂O", "B3LYP-D4_lengths_Å": [2.01, 2.013, 2.039], "ωB97M-V_bond_orders": [0.41, 0.4, 0.33]}], "ωB97M-V_charges_e": {"Au": 1.57, "C₃H₄N₂": 0.48, "H₂O, on average": 0.32}, "the_ligands'_movable_protons_are_on": {"ring N": 1}, "most_positive_proton": {"on": "O", "ωB97M-V_charge_e": 0.484, "B3LYP-D4_bond_length_Å": 0.982}, "ωB97M-V_levels_eV": {"highest filled": -10.651, "lowest empty": -2.882}, "ωB97M-V_dipole_D": 7.65, "ωB97M-V_SMD_solvation_energy_kJ_per_mol": -1933.4, "CCSD_T1_diagnostic": 0.0159, "B3LYP-D4_zero_point_energy_kJ_per_mol": 398.6, "symmetry_number": 2, "searched": {"relaxations by the learned potential": 176, "constitutions ranked by DFT": 4, "forms that DFT began to relax": 7}, "B3LYP-D4_harmonic_wavenumbers_cm⁻¹": "65i 33 77 83 126 139 174 210 230 233 286 301 499 508 518 540 601 619 711 745 769 774 905 910 922 934 950 964 973 1062 1083 1145 1230 1310 1405 1450 1541 1558 1582 1595 1602 3272 3279 3289 3562 3597 3609 3627 3671 3671 3695", "B3LYP-D4_atoms_Å": "Au 0.000 0.000 0.000; C 0.616 0.287 -4.042; C 1.902 0.657 -3.648; C 1.905 0.597 -2.253; N 0.683 0.205 -1.848; N -0.094 0.026 -2.934; H 0.159 0.185 -5.024; H 2.733 0.936 -4.290; H 2.691 0.808 -1.530; O 1.683 -1.003 0.464; O -1.640 1.023 -0.551; O -0.651 -0.213 1.921; H -1.065 -0.282 -2.852; H 1.691 -1.907 0.081; H 1.795 -1.101 1.434; H -2.411 0.827 0.025; H -1.492 1.993 -0.514; H -1.244 -0.987 2.025; H -1.147 0.568 2.246", "its_clusters_with_outer_waters": [{"hydrogen_bonds_given_to_the_outer_waters": 7, "hydrogen_bonds_taken_from_them": 0, "ωB97M-V_charge_on_them_e": 0.96, "B3LYP-D4_bonds_to_the_centre_Å": {"ring N of C₃H₄N₂": [2.006], "H₂O": [1.997, 1.998, 2.009]}, "ωB97M-V_chemical_potential_less_that_with_no_outer_waters_kJ_per_mol": -140.6}], "the_first_cluster's_B3LYP-D4_atoms_Å": "Au 0.000 0.000 0.000; C 0.852 1.107 -3.886; C 2.137 0.684 -3.550; C 2.046 0.239 -2.229; N 0.776 0.388 -1.808; N 0.062 0.916 -2.820; H 0.444 1.528 -4.803; H 3.024 0.696 -4.178; H 2.802 -0.173 -1.567; O 1.721 -0.889 0.484; O -1.656 0.974 -0.550; O -0.824 -0.358 1.797; H -0.944 1.154 -2.748; H 1.601 -1.841 0.871; H 2.190 -0.262 1.193; H -2.492 0.729 0.009; H -1.474 1.991 -0.367; H -0.308 -0.982 2.442; H -0.969 0.516 2.306; O -1.128 1.855 3.088; H -1.203 1.762 4.050; H -1.932 2.348 2.780; O -2.463 2.022 -3.318; H -3.241 1.895 -2.752; H -2.783 1.899 -4.225; O -1.002 4.297 -2.597; H -1.524 3.546 -2.958; H -0.125 4.208 -3.002; O 2.255 -0.259 4.614; H 3.015 -0.718 5.007; H 1.966 0.375 5.290; O -3.781 0.640 0.806; H -3.685 -0.021 1.510; H -3.740 1.515 1.261; O -3.151 3.108 1.811; H -2.566 3.449 1.097; H -3.680 3.857 2.124; O 0.998 2.881 1.674; H 1.374 3.694 2.047; H 0.297 2.602 2.311; O -1.149 3.394 -0.068; H -0.294 3.361 0.420; H -0.993 3.827 -0.950; O 0.315 -1.849 3.503; H -0.341 -2.176 4.172; H 0.992 -1.319 3.989; O 2.745 0.745 2.079; H 2.595 0.451 3.008; H 2.173 1.541 1.953; O 1.507 -3.205 1.518; H 0.897 -3.794 1.048; H 1.030 -2.918 2.337; O -1.508 -2.717 5.317; H -2.418 -2.662 4.986; H -1.396 -3.648 5.569"}, {"species": "[Au(C₃H₄N₂)(OH)(H₂O)₂]²⁺", "spin": "singlet", "spins_tried": ["singlet"], "coordination_number": 4, "shape": "square planar", "opposite_each_other": ["H₂O and OH", "H₂O and ring N of C₃H₄N₂"], "bonds_to_the_centre": [{"donor": "ring N of C₃H₄N₂", "B3LYP-D4_lengths_Å": [1.99], "ωB97M-V_bond_orders": [0.5]}, {"donor": "OH", "B3LYP-D4_lengths_Å": [1.948], "ωB97M-V_bond_orders": [0.61]}, {"donor": "H₂O", "B3LYP-D4_lengths_Å": [2.047, 2.078], "ωB97M-V_bond_orders": [0.31, 0.28]}], "ωB97M-V_charges_e": {"Au": 1.5, "C₃H₄N₂": 0.4, "OH": -0.4, "H₂O, on average": 0.25}, "the_ligands'_movable_protons_are_on": {"ring N": 1}, "most_positive_proton": {"on": "O", "ωB97M-V_charge_e": 0.471, "B3LYP-D4_bond_length_Å": 0.979}, "ωB97M-V_levels_eV": {"highest filled": -10.406, "lowest empty": -1.81}, "ωB97M-V_dipole_D": 7.03, "ωB97M-V_SMD_solvation_energy_kJ_per_mol": -903.8, "CCSD_T1_diagnostic": 0.016, "B3LYP-D4_zero_point_energy_kJ_per_mol": 365.7, "symmetry_number": 1, "searched": {"relaxations by the learned potential": 176, "constitutions ranked by DFT": 5, "forms that DFT began to relax": 9}, "B3LYP-D4_harmonic_wavenumbers_cm⁻¹": "50 80 100 125 150 177 194 206 212 265 293 300 460 479 594 610 612 679 698 707 779 889 903 906 915 949 964 1062 1077 1085 1130 1230 1294 1408 1449 1535 1553 1594 1608 3272 3282 3292 3499 3645 3664 3714 3718 3734", "B3LYP-D4_atoms_Å": "Au 0.000 0.000 0.000; C -2.997 0.267 2.781; C -3.288 1.471 2.141; C -2.347 1.589 1.114; N -1.544 0.509 1.147; N -1.946 -0.283 2.157; H -3.459 -0.233 3.630; H -4.078 2.176 2.386; H -2.203 2.371 0.372; O 0.212 -1.569 1.136; O -0.184 1.747 -1.109; O 1.619 -0.528 -1.137; H 0.101 -2.346 0.557; H -1.440 -1.156 2.332; H -0.881 1.686 -1.792; H 0.643 1.971 -1.581; H 2.167 -1.205 -0.692; H 1.363 -0.905 -2.004", "its_clusters_with_outer_waters": [{"hydrogen_bonds_given_to_the_outer_waters": 6, "hydrogen_bonds_taken_from_them": 1, "ωB97M-V_charge_on_them_e": 0.56, "B3LYP-D4_bonds_to_the_centre_Å": {"ring N of C₃H₄N₂": [2.001], "OH": [1.951], "H₂O": [2.021, 2.039]}, "ωB97M-V_chemical_potential_less_that_with_no_outer_waters_kJ_per_mol": -64.5}], "the_first_cluster's_B3LYP-D4_atoms_Å": "Au 0.000 0.000 0.000; C -2.106 -0.053 3.543; C -2.150 1.328 3.348; C -1.476 1.550 2.144; N -1.058 0.367 1.658; N -1.440 -0.598 2.514; H -2.501 -0.683 4.337; H -2.609 2.074 3.991; H -1.268 2.471 1.607; O 0.466 -1.737 0.756; O -0.489 1.848 -0.710; O 1.073 -0.361 -1.674; H 0.279 -2.443 0.083; H -1.254 -1.618 2.357; H -1.281 1.736 -1.348; H 0.307 2.262 -1.205; H 1.993 -0.707 -1.421; H 0.603 -1.071 -2.240; O -0.249 -2.154 -2.943; H 0.001 -2.443 -3.834; H -0.140 -2.933 -2.330; O -1.427 -3.364 2.469; H -1.841 -3.477 1.589; H -0.532 -3.760 2.404; O 1.040 -6.015 0.173; H 1.926 -6.232 -0.153; H 1.185 -5.556 1.036; O -2.720 -3.371 -0.061; H -3.458 -3.965 -0.263; H -2.808 -2.614 -0.688; O 1.221 -4.468 2.434; H 1.494 -4.863 3.277; H 1.908 -3.797 2.222; O 3.451 -1.057 -0.878; H 3.409 -1.608 -0.057; H 4.067 -1.498 -1.484; O 2.902 -2.369 1.479; H 1.990 -2.014 1.269; H 3.230 -1.834 2.217; O -2.563 1.402 -2.162; H -2.652 0.415 -2.137; H -2.472 1.629 -3.101; O 1.600 2.909 -1.769; H 2.347 2.462 -1.287; H 1.724 2.684 -2.704; O -0.148 -3.815 -0.912; H -1.086 -3.869 -0.614; H 0.297 -4.647 -0.616; O -2.726 -1.340 -2.011; H -1.898 -1.633 -2.463; H -3.444 -1.604 -2.608; O 3.502 1.674 -0.290; H 3.597 0.719 -0.503; H 4.397 2.040 -0.347"}], "run_times": ["a search by a learned potential (OrbMol-v2, with a cheap continuum), with single points and forces by B3LYP-D4 in C-PCM water in PySCF, 2 runs (18 to 19 atoms): 368 to 383 s each on 8 vCPUs (AMD EPYC).", "relaxation of the likeliest forms by B3LYP-D4 in C-PCM water, in PySCF, 2 runs (18 to 19 atoms): 648 to 691 s each on 8 vCPUs (AMD EPYC, Intel Xeon).", "a search by a learned potential (OrbMol-v2, with a cheap continuum), with single points by B3LYP-D4 in C-PCM water in PySCF (3 atoms): 18 s on 8 vCPUs (AMD EPYC).", "relaxation of the likeliest forms by B3LYP-D4 in C-PCM water, in PySCF (3 atoms): 17 s on 4 vCPUs (AMD EPYC).", "vibrations by B3LYP-D4 in C-PCM water, in PySCF (3 atoms): 5 s on 4 vCPUs (AMD EPYC).", "def2-TZVPD single points in PySCF, in four functionals in SMD water, and in ωB97M-V also in C-PCM and a vacuum, 9 runs (3 to 19 atoms): 11 to 606 s each on 4 vCPUs (AMD EPYC).", "vibrations by B3LYP-D4 in C-PCM water, in PySCF, 2 runs (18 to 19 atoms): 282 to 408 s each on 16 vCPUs (AMD EPYC).", "a search of outer waters by a learned potential (OrbMol-v2, with a cheap continuum), 2 runs (54 to 55 atoms): 1,053 to 1,239 s each on 32 vCPUs (AMD EPYC).", "relaxation with outer waters by B3LYP-D4 in C-PCM water, in PySCF, 2 runs (54 to 55 atoms): 695 to 816 s each on 16 vCPUs (AMD EPYC).", "vibrations with outer waters by B3LYP-D4 in C-PCM water, in PySCF, 4 runs (54 to 55 atoms): 1,867 to 2,678 s each on 32 vCPUs (AMD EPYC, Intel Xeon).", "def2-TZVPD single points in PySCF, in three functionals in SMD water, 2 runs (54 to 55 atoms): 1,712 to 1,921 s each on 16 vCPUs (AMD EPYC)."]}